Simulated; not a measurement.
{"formula": "ErCuSi", "space_group": "P6_3/mmc", "property": "relaxed structure and formation energy", "method": {"name": "r²SCAN", "program": "our DFT code", "known_error": "On compounds of trivalent lanthanides with 4f in the core in our tests, it missed measured volumes by 1.5% and five formation enthalpies by 0.1 eV per atom on average. Its competing phases and elements may have used one too. Put on one zero, their energies agreed within 0.13 meV per atom in nine of ten, but about one magnetic run in fifty ended in another state."}, "notes": ["A learned potential took the relaxation's first steps, and DFT finished it. No distortion of lower symmetry was looked for, except any that an order of spins or orbitals brings, so the crystal may be unstable against one.", "The hull is built from a list of measured and predicted phases of these elements, in the same method. Most of those were relaxed by a learned potential and then loosely by DFT, which in a few left the potential's cell as it was.", "The states at the Fermi level are averaged over about 0.1 eV.", "Er is calculated as trivalent, with its 4f electrons held in the core, so their moment and levels are left out. Its PAW file is pslibrary's, regenerated with an added f projector that was set by agreement with VASP."], "structure": {"cell": {"a": 4.087, "c": 7.442}, "sites": [["Er", "2a", 0, 0, 0], ["Cu", "2c", "1/3", "2/3", 0.25], ["Si", "2d", "1/3", "2/3", 0.75]], "relaxed_in": "r²SCAN", "before_relaxation": {"source": "a measured one from the Crystallography Open Database", "space_group": "P6_3/mmc", "cell": {"a": 4.129, "c": 7.299}, "sites": [["Er", "2a", 0, 0, 0], ["Cu", "2c", "1/3", "2/3", 0.25], ["Si", "2d", "1/3", "2/3", 0.75]]}}, "values": {"formation_energy_eV_per_atom": -0.732, "energy_above_hull_meV_per_atom": 0, "band_gap_eV": 0.0, "states_at_fermi_level_per_eV_per_atom": 0.35, "unenhanced_sommerfeld_coefficient_mJ_per_K2_per_mol_of_atoms": 0.83, "density_g_per_cm3": 7.99, "volume_Å3_per_atom": 17.94, "magnetic_order_without_4f_moments": "none", "dimensions_of_bonding": 3, "is_polar": false, "nearest_neighbours_Å": {"Cu–Si": 2.36, "Er–Cu": 3.0}, "neighbours": {"Er": "6 Cu at 3.00 Å and 6 Si at 3.00 Å", "Cu": "3 Si at 2.36 Å and 6 Er at 3.00 Å", "Si": "3 Cu at 2.36 Å and 6 Er at 3.00 Å"}, "shortest_distances_of_other_pairs_Å": {"Er–Er": 3.72}, "lowest_mixture_of_other_formulas": [{"formula": "Er3Cu4Si4", "space_group": "Immm", "share_of_atoms": 0.611, "formation_energy_eV_per_atom": -0.687, "structure_is_from": "the Materials Project"}, {"formula": "Er3CuSi2", "space_group": "Pnma", "share_of_atoms": 0.222, "formation_energy_eV_per_atom": -0.728, "structure_is_from": "Alexandria"}, {"formula": "Er3Cu4Si2", "space_group": "C2/m", "share_of_atoms": 0.167, "formation_energy_eV_per_atom": -0.556, "structure_is_from": "Alexandria"}], "energy_above_that_mixture_meV_per_atom": -58}, "measured": ["Measured at an unlisted temperature: a = 4.129 Å and c = 7.299 Å (Iandelli, Journal of the Less-Common Metals 90, 121, 1983; COD 1542219). The relaxed volume is 0.1% smaller.", "The measured magnetic order is antiferromagnetic, at low temperature (quoted by Zhang and Shen, arXiv:1510.03503, 2015). The calculation holds the 4f electrons of Er in the core, and so leaves out their moments.", "The measured Néel temperature is 7 K (quoted by Zhang and Shen, arXiv:1510.03503, 2015). The calculation holds the 4f electrons of Er in the core, and so leaves out their moments.", "A real order can be non-collinear, or repeat over a longer distance than any of the few arrangements that are calculated.", "Measured: volume 17.96 Å³/atom (diffraction)."], "notes_on_the_results": {"notes": ["The formation energy is relative to hcp Er (with weak ferromagnetic 5d moments in r²SCAN; another order or stacking of that metal may lie slightly lower), fcc Cu and diamond Si.", "Only estimates put some other structures of this formula higher, so one may still be lower. They rest partly on a stored DFT result in VASP's r²SCAN, shifted by a fit to the scale of our DFT code's r²SCAN, and partly on a structure that a learned potential relaxed, and DFT didn't. The nearest are in space groups P-6m2 and P-62m, and are estimated to lie about 40 and 85 meV per atom higher.", "The relaxed crystal is itself among the listed phases, one from the Materials Project, and the Materials Project or the COD lists a sample in its space group.", "Formation energies here have false steps from one lanthanide to the next. The energy above the hull mostly cancels these steps. These calculations overstate the lanthanides' contraction. In our r²SCAN tests against measured cells, insulators' volumes were typically 2% too large with Pr or Nd and 1 to 2% too small with Dy to Tm, against 0.5% too large with Y, La or Lu.", "No lower state came from starting with parallel spins.", "In r²SCAN the crystal came out without moments, but a metal with much Er can have a lower state with weak 5d moments, as the element has. Its formation energy, and any height above the hull, would then be slightly too high."]}, "run_times": {"relaxation_and_ground_state": ["Our DFT code, r²SCAN single point, 5 runs (6 atoms): from 6 s (405 k-points, light settings) to 10 s (144 k-points, spin-polarised) on 4 vCPUs (AMD EPYC), summing to 43 s.", "Our DFT code, r²SCAN relaxation (6 atoms, 405 k-points, 6 steps): 12 s on 4 vCPUs (AMD EPYC).", "Our DFT code, r²SCAN relaxation (6 atoms, 1,008 k-points, 5 steps): 8 s on 16 vCPUs (AMD EPYC).", "Our DFT code, r²SCAN single point with band energies (6 atoms, 600 k-points, bands at 168 k-points): 14 s on 4 vCPUs (AMD EPYC).", "Together these used 6.7 vCPU-minutes."]}}